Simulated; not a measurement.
{"material": "amorphous Al₂O₃ on AlGaAs₂", "family": "amorphous insulators on silicon, germanium and other cubic channels", "design": {"channel": "AlGaAs2", "host": "Al", "guest": null, "share": 0.3, "nitrogen": 0}, "what": "one periodic stack of amorphous Al₂O₃ and AlGaAs₂(001), with two interfaces", "formula": "Al86Ga24As40O105", "method": "A stack is periodic, with two abrupt interfaces on AlGaAs₂(001), and has no native oxide, interlayer, hydrogen or fixed charge. Both of the channel's faces end in Al and Ga. The insulator has just enough extra anions to take the electrons of the faces' cut bonds. The channel is an unstrained, ordered cell of eight atoms, and not a random alloy. The insulator was melted and quenched between the faces by the learned potential PET-MAD, with every mass set to 25 u, under restraints that keep the channel whole, its back bonds free of anions, the anions apart and the film unpolarised. Then r²SCAN relaxed it for up to about eight steps at one k-point, with the channel's inner planes held, and lined up the two sides by the potentials at their atoms. The insulator's edges are medians over 6 cells of the glass alone, which PET-MAD quenched and r²SCAN relaxed. They are from PBE0 with 1/ε∞ of exact exchange, in one snapshot of PET-MAD's zero-point and 300 K vibrations. The channel's edges are HSE06's at r²SCAN's lattice, with the valence edge raised as spin–orbit coupling raises r²SCAN's. The code is our DFT code, but for the channel's lattice and spin–orbit shift and the glass's ε∞, which are VASP's.", "check_against_measurements": {"summary": "This method failed its check, against internal photoemission from one group on 12 channels and photoemission from seven groups on silicon. Between channels, a change in the insulator's conduction edge over the channel's valence edge was 0.68 eV off (root mean square), where 0.5 was allowed and predicting no change gives 0.70. A change of insulator was 0.69 eV off for electrons, against 0.64, and 0.87 for holes, against 0.92. Without silica, both were about twice as far off as predicting no change. Against internal photoemission, the conduction edges of insulators other than silica lay 0.5 eV too low on silicon, on average, and 0.5 eV too high on germanium. Barriers for holes were 0.7 eV too high on average, and Al₂O₃'s and HfO₂'s on silicon 0.9 to 2.3 eV too high. Nine of the alloy channels weren't compared, SiGe among them. The channel's gap, which the barrier for electrons subtracts, is unchecked, as are the density, the permittivity and the bonds.", "properties": {}}, "caveats": ["The potential feels no long-range field, and it sets where the ions near the interface end up, and so the interface's dipole. Melting eight pairs again in r²SCAN moved their mean barriers by up to 0.7 eV, and the standard errors leave that out.", "A stack has a gap if r²SCAN gives it over 0.3 eV at its one k-point. The others are averaged in, and the mean is unsound if they are the majority.", "By our own rule, a cell is partly crystallised if its cations' strongest Bragg peak is over half a perfect crystal's. Glassy ones have 0.15 to 0.4 of it, and some lie between.", "The hybrid's gaps of these glasses can miss those of real films by about 2 eV either way. Silica's is 9.9 eV against a measured 8.9 (Afanas'ev and Stesmans, 2000)."], "this_stack": {"electron_barrier_ev": 1.496, "hole_barrier_ev": 4.018, "r2scan_gap_at_one_k_point_ev": 2.099}, "mean_of_all_stacks": {"electron_barrier_ev": 1.497, "hole_barrier_ev": 4.017, "percent_with_a_gap": 100.0}, "partly_crystallised": false, "strongest_bragg_peak_of_the_cations": 0.226, "mean_atom_of_the_channel_faces": {"bonds_to_insulator_anions": 1.875, "bonds_to_insulator_cations": 0.25, "bonds_along_the_face": 0.0, "share_with_under_four_bonds": 0.125}, "largest_force_left_ev_angstrom": 0.083, "quench_ps": 13.8, "structure_from_learned_potential": {"lattice_angstrom": [[11.347, 0.0, 0.0], [0.0, 11.347, 0.0], [0.0, 0.0, 31.789]], "sites_fractional": [["Al", 0.0037, 0.9736, 0.4499], ["Ga", 0.2867, 0.2687, 0.4437], ["Al", 0.0623, 0.5632, 0.4478], ["Ga", 0.2701, 0.7721, 0.4369], ["Al", 0.4582, 0.9788, 0.4569], ["Ga", 0.7828, 0.2563, 0.448], ["Al", 0.5017, 0.4778, 0.4559], ["Ga", 0.7758, 0.7608, 0.4354], ["As", 0.1342, 0.3864, 0.407], ["As", 0.3871, 0.1213, 0.4022], ["As", 0.1277, 0.8795, 0.396], ["As", 0.3991, 0.6244, 0.405], ["As", 0.6284, 0.3668, 0.4058], ["As", 0.896, 0.1224, 0.4037], ["As", 0.6237, 0.889, 0.4077], ["As", 0.8937, 0.6193, 0.3996], ["Al", 0.0072, 0.2559, 0.3591], ["Ga", 0.2527, 0.0064, 0.356], ["Al", 0.0038, 0.7531, 0.3544], ["Ga", 0.2615, 0.5059, 0.3594], ["Al", 0.5062, 0.2524, 0.3574], ["Ga", 0.7558, 0.0085, 0.3596], ["Al", 0.5075, 0.7557, 0.3587], ["Ga", 0.7488, 0.4953, 0.3591], ["As", 0.1246, 0.125, 0.3123], ["As", 0.3754, 0.375, 0.3123], ["As", 0.1246, 0.625, 0.3123], ["As", 0.3754, 0.875, 0.3123], ["As", 0.6246, 0.125, 0.3123], ["As", 0.8754, 0.375, 0.3123], ["As", 0.6246, 0.625, 0.3123], ["As", 0.8754, 0.875, 0.3123], ["Al", 0.0, 0.0, 0.2677], ["Ga", 0.25, 0.25, 0.2677], ["Al", 0.0, 0.5, 0.2677], ["Ga", 0.25, 0.75, 0.2677], ["Al", 0.5, 0.0, 0.2677], ["Ga", 0.75, 0.25, 0.2677], ["Al", 0.5, 0.5, 0.2677], ["Ga", 0.75, 0.75, 0.2677], ["As", 0.1246, 0.375, 0.2231], ["As", 0.3754, 0.125, 0.2231], ["As", 0.1246, 0.875, 0.2231], ["As", 0.3754, 0.625, 0.2231], ["As", 0.6246, 0.375, 0.2231], ["As", 0.8754, 0.125, 0.2231], ["As", 0.6246, 0.875, 0.2231], ["As", 0.8754, 0.625, 0.2231], ["Al", 0.0, 0.25, 0.1785], ["Ga", 0.25, 0.0, 0.1785], ["Al", 0.0, 0.75, 0.1785], ["Ga", 0.25, 0.5, 0.1785], ["Al", 0.5, 0.25, 0.1785], ["Ga", 0.75, 0.0, 0.1785], ["Al", 0.5, 0.75, 0.1785], ["Ga", 0.75, 0.5, 0.1785], ["As", 0.1246, 0.125, 0.1339], ["As", 0.3754, 0.375, 0.1339], ["As", 0.1246, 0.625, 0.1339], ["As", 0.3754, 0.875, 0.1339], ["As", 0.6246, 0.125, 0.1339], ["As", 0.8754, 0.375, 0.1339], ["As", 0.6246, 0.625, 0.1339], ["As", 0.8754, 0.875, 0.1339], ["Al", 0.9949, 0.0045, 0.0895], ["Ga", 0.2497, 0.253, 0.0901], ["Al", 0.9936, 0.5061, 0.0887], ["Ga", 0.2477, 0.752, 0.0897], ["Al", 0.5001, 0.9998, 0.0891], ["Ga", 0.7473, 0.252, 0.0911], ["Al", 0.5032, 0.4985, 0.087], ["Ga", 0.749, 0.7471, 0.0864], ["As", 0.1201, 0.3757, 0.047], ["As", 0.3801, 0.1358, 0.046], ["As", 0.1128, 0.8741, 0.0454], ["As", 0.3776, 0.6327, 0.0427], ["As", 0.6322, 0.371, 0.0441], ["As", 0.8718, 0.1327, 0.0464], ["As", 0.6145, 0.8676, 0.0417], ["As", 0.8747, 0.6271, 0.0391], ["Al", 0.9888, 0.2635, 0.0001], ["Ga", 0.2715, 0.9804, 0.0141], ["Al", 0.0166, 0.7377, 0.994], ["Ga", 0.2074, 0.5408, 0.0116], ["Al", 0.523, 0.2364, 0.9976], ["Ga", 0.7277, 0.0185, 0.0071], ["Al", 0.4588, 0.7836, 0.9926], ["Ga", 0.7773, 0.4672, 0.9965], ["Al", 0.5854, 0.3883, 0.5498], ["O", 0.6607, 0.6168, 0.7326], ["Al", 0.4416, 0.3791, 0.9129], ["O", 0.4752, 0.4021, 0.7515], ["O", 0.5748, 0.6377, 0.6544], ["O", 0.434, 0.938, 0.7589], ["O", 0.4331, 0.0054, 0.6667], ["O", 0.2279, 0.7176, 0.8974], ["Al", 0.3179, 0.3567, 0.521], ["Al", 0.6854, 0.6052, 0.5316], ["Al", 0.9169, 0.8015, 0.8435], ["Al", 0.0838, 0.7712, 0.9041], ["Al", 0.1062, 0.6901, 0.5208], ["Al", 0.9607, 0.4051, 0.9171], ["Al", 0.3436, 0.4789, 0.7421], ["O", 0.9671, 0.7607, 0.5418], ["O", 0.5914, 0.5192, 0.8054], ["Al", 0.4207, 0.642, 0.6615], ["Al", 0.0798, 0.4258, 0.8162], ["Al", 0.9186, 0.8534, 0.7435], ["O", 0.6356, 0.1758, 0.6529], ["O", 0.7522, 0.9227, 0.5357], ["Al", 0.0285, 0.8525, 0.5835], ["O", 0.4509, 0.3013, 0.9578], ["O", 0.2373, 0.3712, 0.7273], ["O", 0.4881, 0.7083, 0.9442], ["O", 0.6373, 0.0951, 0.885], ["O", 0.727, 0.8305, 0.6597], ["Al", 0.6962, 0.1409, 0.9346], ["Al", 0.9106, 0.45, 0.5121], ["O", 0.7222, 0.2874, 0.937], ["O", 0.6936, 0.7239, 0.5751], ["Al", 0.7298, 0.7008, 0.7747], ["Al", 0.3904, 0.8955, 0.7046], ["O", 0.0607, 0.5394, 0.7802], ["Al", 0.9812, 0.5896, 0.7386], ["O", 0.684, 0.2809, 0.5697], ["O", 0.1854, 0.2913, 0.8091], ["Al", 0.172, 0.9939, 0.5356], ["O", 0.6733, 0.4014, 0.695], ["O", 0.2031, 0.4016, 0.6312], ["Al", 0.7043, 0.4199, 0.9097], ["O", 0.0613, 0.8821, 0.8661], ["Al", 0.8781, 0.5722, 0.8632], ["O", 0.7895, 0.0142, 0.9497], ["Al", 0.6762, 0.0338, 0.5082], ["Al", 0.8334, 0.8723, 0.9305], ["Al", 0.7308, 0.8648, 0.5965], ["Al", 0.4553, 0.9774, 0.6059], ["Al", 0.2942, 0.3757, 0.6728], ["O", 0.7653, 0.3704, 0.8552], ["O", 0.1193, 0.3765, 0.9229], ["O", 0.6202, 0.9718, 0.6016], ["Al", 0.8657, 0.9142, 0.6671], ["Al", 0.1204, 0.7805, 0.6774], ["Al", 0.7467, 0.0222, 0.8502], ["O", 0.0447, 0.5146, 0.5995], ["O", 0.0568, 0.0051, 0.5763], ["Al", 0.2072, 0.5293, 0.5961], ["O", 0.0739, 0.1704, 0.7308], ["Al", 0.2642, 0.2053, 0.8503], ["Al", 0.6446, 0.6594, 0.9353], ["Al", 0.2633, 0.7618, 0.5881], ["O", 0.4907, 0.1266, 0.5882], ["O", 0.3881, 0.2607, 0.6693], ["O", 0.8989, 0.4675, 0.7174], ["O", 0.6756, 0.8353, 0.7419], ["O", 0.7169, 0.3694, 0.773], ["O", 0.807, 0.5859, 0.6376], ["O", 0.3143, 0.604, 0.7719], ["Al", 0.6681, 0.6166, 0.6138], ["Al", 0.2156, 0.7093, 0.7501], ["Al", 0.2708, 0.6426, 0.829], ["O", 0.971, 0.69, 0.8786], ["Al", 0.8439, 0.8132, 0.5134], ["O", 0.1979, 0.7645, 0.8024], ["Al", 0.9432, 0.1137, 0.7121], ["O", 0.8142, 0.1228, 0.5919], ["Al", 0.2312, 0.4392, 0.8931], ["Al", 0.0855, 0.2098, 0.9178], ["Al", 0.1896, 0.2404, 0.7551], ["O", 0.3067, 0.0431, 0.5555], ["O", 0.6063, 0.5198, 0.5779], ["O", 0.2156, 0.6351, 0.5555], ["O", 0.3657, 0.4147, 0.4717], ["O", 0.9394, 0.0548, 0.6605], ["O", 0.9162, 0.3836, 0.9752], ["O", 0.9471, 0.3529, 0.553], ["O", 0.5641, 0.1789, 0.725], ["Al", 0.8825, 0.2681, 0.8447], ["O", 0.1286, 0.7916, 0.623], ["O", 0.6175, 0.0008, 0.8151], ["Al", 0.8431, 0.2751, 0.585], ["O", 0.0679, 0.1693, 0.9692], ["Al", 0.6307, 0.7458, 0.6954], ["O", 0.1712, 0.8367, 0.5463], ["O", 0.0182, 0.2288, 0.6088], ["O", 0.5192, 0.0486, 0.5035], ["O", 0.1207, 0.6348, 0.9777], ["O", 0.8867, 0.8824, 0.61], ["O", 0.7449, 0.7047, 0.4925], ["O", 0.2969, 0.2129, 0.4998], ["Al", 0.5767, 0.8881, 0.7798], ["O", 0.3067, 0.6349, 0.624], ["O", 0.8565, 0.3854, 0.4686], ["O", 0.6112, 0.1167, 0.9814], ["O", 0.3679, 0.517, 0.6892], ["O", 0.8348, 0.2296, 0.7172], ["Al", 0.6327, 0.3797, 0.8276], ["O", 0.3575, 0.8733, 0.4682], ["O", 0.9482, 0.2557, 0.8955], ["O", 0.3558, 0.8877, 0.9804], ["O", 0.5988, 0.7551, 0.807], ["O", 0.6494, 0.6236, 0.8827], ["O", 0.1713, 0.1358, 0.8834], ["O", 0.3866, 0.8433, 0.6026], ["O", 0.8428, 0.3787, 0.6272], ["O", 0.3406, 0.1743, 0.7591], ["O", 0.8339, 0.1291, 0.8309], ["O", 0.8224, 0.6748, 0.8223], ["Al", 0.4117, 0.145, 0.5382], ["O", 0.3303, 0.3216, 0.8787], ["O", 0.5935, 0.4947, 0.5021], ["Al", 0.651, 0.1361, 0.5992], ["O", 0.0932, 0.0173, 0.4897], ["O", 0.4105, 0.6593, 0.8549], ["O", 0.4658, 0.7646, 0.697], ["Al", 0.5386, 0.1169, 0.8423], ["Al", 0.0868, 0.3521, 0.5893], ["O", 0.8163, 0.8956, 0.8727], ["O", 0.9867, 0.4577, 0.86], ["O", 0.5461, 0.249, 0.8132], ["O", 0.1088, 0.6564, 0.7129], ["O", 0.9547, 0.3247, 0.7971], ["O", 0.1529, 0.685, 0.4663], ["Al", 0.5602, 0.6369, 0.8396], ["Al", 0.1179, 0.8975, 0.8161], ["O", 0.2063, 0.4007, 0.5546], ["O", 0.385, 0.0959, 0.8366], ["O", 0.8904, 0.8688, 0.464], ["O", 0.5642, 0.4007, 0.8815], ["O", 0.3478, 0.5101, 0.9214], ["Al", 0.4877, 0.1522, 0.6739], ["O", 0.8575, 0.985, 0.7264], ["O", 0.9839, 0.8207, 0.9472], ["Al", 0.6877, 0.2445, 0.6991], ["O", 0.8728, 0.7038, 0.7447], ["Al", 0.6208, 0.4723, 0.7475], ["O", 0.7412, 0.1555, 0.4904], ["Al", 0.8027, 0.4605, 0.6724], ["Al", 0.4782, 0.2507, 0.7623], ["Al", 0.3379, 0.0379, 0.7867], ["O", 0.9876, 0.8406, 0.6926], ["Al", 0.893, 0.5086, 0.5971], ["O", 0.9743, 0.865, 0.7946], ["Al", 0.9631, 0.0881, 0.6079], ["O", 0.8414, 0.5076, 0.9126], ["O", 0.6609, 0.5155, 0.9574], ["Al", 0.8621, 0.3465, 0.7544], ["O", 0.452, 0.313, 0.5442], ["O", 0.8198, 0.5338, 0.5479], ["Al", 0.3684, 0.6626, 0.9102], ["O", 0.7377, 0.7703, 0.9502], ["O", 0.2455, 0.8277, 0.7106], ["O", 0.0231, 0.5507, 0.5011], ["O", 0.194, 0.0076, 0.7926], ["O", 0.2049, 0.5102, 0.8451]]}, "structure_after_r2scan": {"lattice_angstrom": [[11.347, 0.0, 0.0], [0.0, 11.347, 0.0], [0.0, 0.0, 31.789]], "sites_fractional": [["Al", 0.9999, 0.9709, 0.4504], ["Ga", 0.2803, 0.2629, 0.4433], ["Al", 0.0559, 0.5607, 0.4467], ["Ga", 0.2665, 0.7694, 0.4375], ["Al", 0.4558, 0.9767, 0.4565], ["Ga", 0.7756, 0.253, 0.4471], ["Al", 0.4924, 0.474, 0.4547], ["Ga", 0.7705, 0.7592, 0.4342], ["As", 0.1307, 0.3837, 0.4069], ["As", 0.384, 0.1192, 0.4023], ["As", 0.126, 0.8788, 0.3967], ["As", 0.3945, 0.6227, 0.4051], ["As", 0.6238, 0.365, 0.4055], ["As", 0.8934, 0.1208, 0.4042], ["As", 0.6204, 0.8877, 0.4069], ["As", 0.8899, 0.6189, 0.3988], ["Al", 0.0049, 0.2539, 0.359], ["Ga", 0.2508, 0.0044, 0.3558], ["Al", 0.0028, 0.7525, 0.3544], ["Ga", 0.2588, 0.5036, 0.3591], ["Al", 0.5036, 0.2504, 0.3572], ["Ga", 0.7551, 0.0075, 0.3594], ["Al", 0.5054, 0.7535, 0.3586], ["Ga", 0.7467, 0.4936, 0.3588], ["As", 0.1246, 0.125, 0.3123], ["As", 0.3754, 0.375, 0.3123], ["As", 0.1246, 0.625, 0.3123], ["As", 0.3754, 0.875, 0.3123], ["As", 0.6246, 0.125, 0.3123], ["As", 0.8754, 0.375, 0.3123], ["As", 0.6246, 0.625, 0.3123], ["As", 0.8754, 0.875, 0.3123], ["Al", 0.0, 0.0, 0.2677], ["Ga", 0.25, 0.25, 0.2677], ["Al", 0.0, 0.5, 0.2677], ["Ga", 0.25, 0.75, 0.2677], ["Al", 0.5, 0.0, 0.2677], ["Ga", 0.75, 0.25, 0.2677], ["Al", 0.5, 0.5, 0.2677], ["Ga", 0.75, 0.75, 0.2677], ["As", 0.1246, 0.375, 0.2231], ["As", 0.3754, 0.125, 0.2231], ["As", 0.1246, 0.875, 0.2231], ["As", 0.3754, 0.625, 0.2231], ["As", 0.6246, 0.375, 0.2231], ["As", 0.8754, 0.125, 0.2231], ["As", 0.6246, 0.875, 0.2231], ["As", 0.8754, 0.625, 0.2231], ["Al", 0.0, 0.25, 0.1785], ["Ga", 0.25, 0.0, 0.1785], ["Al", 0.0, 0.75, 0.1785], ["Ga", 0.25, 0.5, 0.1785], ["Al", 0.5, 0.25, 0.1785], ["Ga", 0.75, 0.0, 0.1785], ["Al", 0.5, 0.75, 0.1785], ["Ga", 0.75, 0.5, 0.1785], ["As", 0.1246, 0.125, 0.1339], ["As", 0.3754, 0.375, 0.1339], ["As", 0.1246, 0.625, 0.1339], ["As", 0.3754, 0.875, 0.1339], ["As", 0.6246, 0.125, 0.1339], ["As", 0.8754, 0.375, 0.1339], ["As", 0.6246, 0.625, 0.1339], ["As", 0.8754, 0.875, 0.1339], ["Al", 0.9944, 0.0037, 0.0892], ["Ga", 0.248, 0.2537, 0.0901], ["Al", 0.9927, 0.5058, 0.0878], ["Ga", 0.2462, 0.7522, 0.0892], ["Al", 0.5001, 0.9984, 0.0885], ["Ga", 0.7461, 0.2521, 0.0908], ["Al", 0.5016, 0.4991, 0.0869], ["Ga", 0.7478, 0.7472, 0.086], ["As", 0.1173, 0.373, 0.0453], ["As", 0.3759, 0.1331, 0.0461], ["As", 0.1086, 0.8712, 0.0441], ["As", 0.3738, 0.6309, 0.0418], ["As", 0.6258, 0.3681, 0.0434], ["As", 0.8675, 0.1291, 0.0459], ["As", 0.6101, 0.8633, 0.04], ["As", 0.869, 0.6233, 0.0377], ["Al", 0.9821, 0.2596, 0.9995], ["Ga", 0.2668, 0.9793, 0.0133], ["Al", 0.0111, 0.734, 0.993], ["Ga", 0.2046, 0.538, 0.0096], ["Al", 0.5147, 0.2323, 0.9972], ["Ga", 0.7228, 0.016, 0.0059], ["Al", 0.4501, 0.7798, 0.9908], ["Ga", 0.7665, 0.4633, 0.9946], ["Al", 0.5754, 0.3855, 0.5487], ["O", 0.6418, 0.6064, 0.7306], ["Al", 0.4245, 0.3664, 0.9116], ["O", 0.4573, 0.3901, 0.7499], ["O", 0.5602, 0.6303, 0.6527], ["O", 0.4175, 0.9277, 0.7571], ["O", 0.4123, 0.9977, 0.6643], ["O", 0.2106, 0.7024, 0.8923], ["Al", 0.307, 0.3522, 0.5203], ["Al", 0.6738, 0.6031, 0.5299], ["Al", 0.8987, 0.7881, 0.8417], ["Al", 0.066, 0.7572, 0.9017], ["Al", 0.0975, 0.6834, 0.5198], ["Al", 0.9425, 0.3929, 0.9164], ["Al", 0.3267, 0.4693, 0.7416], ["O", 0.9586, 0.7547, 0.5407], ["O", 0.5726, 0.5083, 0.8032], ["Al", 0.4066, 0.6333, 0.6609], ["Al", 0.063, 0.4145, 0.8145], ["Al", 0.8987, 0.8414, 0.7414], ["O", 0.6229, 0.1643, 0.6519], ["O", 0.7462, 0.9174, 0.5341], ["Al", 0.0174, 0.844, 0.5829], ["O", 0.4389, 0.2926, 0.9571], ["O", 0.2209, 0.3612, 0.7261], ["O", 0.4711, 0.7006, 0.9421], ["O", 0.6191, 0.0853, 0.8843], ["O", 0.7098, 0.8266, 0.6571], ["Al", 0.6836, 0.136, 0.9328], ["Al", 0.8991, 0.4489, 0.5105], ["O", 0.7073, 0.2834, 0.9337], ["O", 0.6795, 0.7209, 0.5732], ["Al", 0.7116, 0.6884, 0.7729], ["Al", 0.3732, 0.8872, 0.702], ["O", 0.0409, 0.5276, 0.7788], ["Al", 0.9636, 0.5782, 0.737], ["O", 0.6717, 0.2752, 0.5684], ["O", 0.1678, 0.28, 0.8077], ["Al", 0.1673, 0.9836, 0.5364], ["O", 0.6559, 0.3907, 0.6929], ["O", 0.187, 0.3906, 0.6303], ["Al", 0.6849, 0.4177, 0.9075], ["O", 0.0421, 0.8686, 0.8642], ["Al", 0.8603, 0.5566, 0.8609], ["O", 0.7795, 0.0096, 0.9474], ["Al", 0.6701, 0.0334, 0.5098], ["Al", 0.8192, 0.8659, 0.9286], ["Al", 0.7155, 0.864, 0.5928], ["Al", 0.4283, 0.9739, 0.5998], ["Al", 0.2794, 0.3673, 0.6719], ["O", 0.7492, 0.3723, 0.8523], ["O", 0.1013, 0.3643, 0.921], ["O", 0.6006, 0.9687, 0.5946], ["Al", 0.8493, 0.9078, 0.6654], ["Al", 0.1034, 0.7693, 0.6765], ["Al", 0.7291, 0.0137, 0.8491], ["O", 0.0311, 0.507, 0.5993], ["O", 0.0517, 0.9958, 0.5769], ["Al", 0.1928, 0.5196, 0.5957], ["O", 0.0574, 0.1602, 0.7291], ["Al", 0.2459, 0.1934, 0.8488], ["Al", 0.6279, 0.6523, 0.9332], ["Al", 0.2514, 0.7496, 0.5878], ["O", 0.4728, 0.1293, 0.59], ["O", 0.3749, 0.2546, 0.6677], ["O", 0.8808, 0.4566, 0.7157], ["O", 0.6608, 0.825, 0.7407], ["O", 0.6985, 0.3581, 0.7708], ["O", 0.7927, 0.5772, 0.6359], ["O", 0.2956, 0.5934, 0.7715], ["Al", 0.6553, 0.6141, 0.6123], ["Al", 0.1991, 0.6984, 0.7492], ["Al", 0.249, 0.6353, 0.8303], ["O", 0.9538, 0.6753, 0.8761], ["Al", 0.8369, 0.8078, 0.5118], ["O", 0.1785, 0.7547, 0.801], ["Al", 0.9262, 0.1044, 0.7107], ["O", 0.7985, 0.1137, 0.5897], ["Al", 0.2137, 0.4273, 0.8917], ["Al", 0.0671, 0.1977, 0.9162], ["Al", 0.1727, 0.2301, 0.7536], ["O", 0.3074, 0.0285, 0.5566], ["O", 0.5955, 0.5162, 0.5765], ["O", 0.2036, 0.6245, 0.5548], ["O", 0.3573, 0.4072, 0.4705], ["O", 0.9241, 0.0482, 0.6589], ["O", 0.9044, 0.3765, 0.9744], ["O", 0.9315, 0.3538, 0.5525], ["O", 0.5453, 0.1674, 0.7227], ["Al", 0.8646, 0.2642, 0.8438], ["O", 0.1141, 0.7792, 0.6221], ["O", 0.6002, 0.9893, 0.8142], ["Al", 0.8331, 0.2656, 0.5837], ["O", 0.0551, 0.1618, 0.9682], ["Al", 0.615, 0.7386, 0.6935], ["O", 0.1637, 0.8273, 0.5457], ["O", 0.999, 0.2183, 0.6042], ["O", 0.5131, 0.0498, 0.5035], ["O", 0.1176, 0.6339, 0.9762], ["O", 0.8733, 0.8805, 0.6078], ["O", 0.7363, 0.7015, 0.4908], ["O", 0.2887, 0.2057, 0.5004], ["Al", 0.5598, 0.8772, 0.7784], ["O", 0.2927, 0.6231, 0.6234], ["O", 0.8493, 0.3832, 0.4667], ["O", 0.6055, 0.1144, 0.9813], ["O", 0.3524, 0.5088, 0.6888], ["O", 0.8173, 0.2189, 0.7159], ["Al", 0.6145, 0.369, 0.8253], ["O", 0.356, 0.8704, 0.4684], ["O", 0.9287, 0.2437, 0.8947], ["O", 0.3501, 0.8869, 0.9791], ["O", 0.5815, 0.7438, 0.8056], ["O", 0.6309, 0.6065, 0.8814], ["O", 0.1509, 0.1239, 0.8811], ["O", 0.3736, 0.8318, 0.6021], ["O", 0.8289, 0.3697, 0.6259], ["O", 0.3221, 0.1627, 0.7574], ["O", 0.8094, 0.1268, 0.8303], ["O", 0.8035, 0.6615, 0.8206], ["Al", 0.4033, 0.1436, 0.5381], ["O", 0.312, 0.3084, 0.8781], ["O", 0.5828, 0.4909, 0.5009], ["Al", 0.6343, 0.1319, 0.5979], ["O", 0.0899, 0.012, 0.4907], ["O", 0.394, 0.6472, 0.8535], ["O", 0.4508, 0.7572, 0.6955], ["Al", 0.5212, 0.1063, 0.8412], ["Al", 0.0723, 0.3444, 0.5883], ["O", 0.8006, 0.8866, 0.8706], ["O", 0.9686, 0.4414, 0.8582], ["O", 0.5293, 0.237, 0.811], ["O", 0.0912, 0.6463, 0.7119], ["O", 0.9369, 0.3134, 0.7952], ["O", 0.1476, 0.6807, 0.4658], ["Al", 0.5426, 0.6248, 0.8378], ["Al", 0.0979, 0.8876, 0.8143], ["O", 0.1929, 0.3912, 0.5536], ["O", 0.3672, 0.0848, 0.835], ["O", 0.8867, 0.8644, 0.4631], ["O", 0.5455, 0.3875, 0.8793], ["O", 0.3306, 0.4984, 0.92], ["Al", 0.4715, 0.1427, 0.67], ["O", 0.8415, 0.9748, 0.7242], ["O", 0.9697, 0.8096, 0.9453], ["Al", 0.6701, 0.2337, 0.6983], ["O", 0.855, 0.6915, 0.7428], ["Al", 0.6024, 0.4615, 0.7454], ["O", 0.7373, 0.1502, 0.4893], ["Al", 0.7849, 0.4511, 0.6705], ["Al", 0.4598, 0.2386, 0.7601], ["Al", 0.3205, 0.0263, 0.785], ["O", 0.9694, 0.8294, 0.6905], ["Al", 0.8792, 0.4987, 0.5951], ["O", 0.954, 0.8537, 0.7927], ["Al", 0.9471, 0.075, 0.6058], ["O", 0.8265, 0.4986, 0.9117], ["O", 0.6463, 0.5106, 0.9565], ["Al", 0.8441, 0.336, 0.7528], ["O", 0.4418, 0.3106, 0.5433], ["O", 0.808, 0.5325, 0.5461], ["Al", 0.3523, 0.6505, 0.9085], ["O", 0.7194, 0.7655, 0.9468], ["O", 0.2294, 0.8162, 0.7089], ["O", 0.0134, 0.5477, 0.4997], ["O", 0.1764, 0.9964, 0.7912], ["O", 0.187, 0.4977, 0.8437]]}, "definitions": "The barrier for holes is the channel's valence edge less the insulator's, and that for electrons is the insulator's conduction edge less the channel's. By our own rule, the glass's valence edge passes over one filled level for every 20 anions, which in oxides usually puts it 0.2 to 0.7 eV under the highest, and with nitrogen can put it further. Its conduction edge passes over up to as many empty levels that are spread over fewer than ten atoms.", "run_times": ["r²SCAN and HSE06 on the channel's crystal in our DFT code (8 atoms): 41 s on 16 vCPUs (AMD EPYC).", "melt, quench and vibrations of the glass with PET-MAD, 6 runs (125 atoms): 1,840 to 2,189 s each on 4 vCPUs (Intel Xeon).", "r²SCAN relaxation of the glass in our DFT code, 6 runs (125 atoms): 111 to 282 s each on 16 vCPUs (AMD EPYC, Intel Xeon).", "levels of the glass in our DFT code, once with HSE06 and twice with dielectric-dependent PBE0, 6 runs (125 atoms): 141 to 354 s each on 16 vCPUs (AMD EPYC, Intel Xeon).", "melt and quench of the insulator on the channel with PET-MAD, 10 runs (255 atoms): 1,080 to 1,514 s each on 16 vCPUs (AMD EPYC).", "r²SCAN relaxation of the stack in our DFT code, 10 runs (255 atoms): 149 to 390 s each on 16 vCPUs (AMD EPYC, Intel Xeon)."]}